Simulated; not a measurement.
{"formula": "NbNiCuZn", "space_group": "F-43m", "property": "plasma frequency and Fermi velocity", "method": {"name": "r²SCAN", "program": "The DFT code and BoltzTraP2 26.3.1", "known_error": "In our tests on 28 metals, its plasma frequencies missed the measured ones by 13% in the median and were mostly too high, most of all in the magnets Fe and FeSn, at 1.7 and 2.6 times the measured."}, "notes": ["BoltzTraP2 interpolated the bands from 145 irreducible k-points. The sums over the Fermi surface are at 300 K, without spin–orbit coupling. The plasma frequency is Drude's, unscreened. All electrons are taken to have one mean free path λ, which isn't calculated. Correlations that make electrons heavier are left out."], "structure": {"cell": {"a": 5.958}, "sites": [["Nb", "4a", 0, 0, 0], ["Ni", "4c", 0.25, 0.25, 0.25], ["Cu", "4d", 0.75, 0.75, 0.75], ["Zn", "4b", 0.5, 0.5, 0.5]], "relaxed_in": "r²SCAN", "starting_structure": "a calculated one from the Open Quantum Materials Database"}, "values": {"plasma_frequency_eV": 2.81, "rms_fermi_velocity_1e5_m_per_s": 3.38, "resistivity_times_mean_free_path_1e-16_ohm_m2": 21.9}, "ground_state": {"method": "r²SCAN", "program": "dft", "energy_above_hull_meV_per_atom": 44, "magnetic_order": "none"}, "notes_on_the_results": {"notes": ["On their own k-mesh, these sums have 0.35 states per eV and atom at the Fermi level."]}, "run_times": {"this_property": ["r²SCAN single point with band energies, 3 runs (4 atoms, 1,024 k-points): from 8 s (bands at 56 k-points) to 16 s (bands at 320 k-points) on 4 vCPUs (AMD EPYC), summing to 34 s.", "BoltzTraP2, band interpolation and Boltzmann transport, 2 runs (4 atoms, 3 bands): 6 s (56 irreducible k-points) and 6 s (145 irreducible k-points) on 4 vCPUs (AMD EPYC).", "Together these used 3.1 vCPU-minutes."]}}